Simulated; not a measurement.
{"formula": "RbYGeSe3", "space_group": "P2_1/m", "property": "Bader charges", "method": {"name": "r²SCAN+rVV10, with Bader's analysis of the density", "program": "our DFT code", "known_error": "In our tests on over 100 crystals, our DFT code's and VASP's mean charges of an element differed by 0.01 e in the median, and by about 0.3 e at most, in perchlorates, where our DFT code's match a calculation with all the electrons."}, "notes": ["Sites are numbered by element in the order of the structure's list, and are given only where an element's atoms differ by 0.05 e or more.", "A Bader charge is not an oxidation state: in a salt it's usually smaller, and in an alloy it also counts how the atoms share the space.", "Our own script averages the atoms' charges, and gives any maximum of the density on a bond between two like atoms of a non-metal or metalloid to those atoms.", "The remaining notes are on the crystal's structure and ground state.", "The gap in r²SCAN+rVV10 is typically 20 to 30% too narrow, by our tests."], "structure": {"cell": {"a": 8.725, "b": 4.021, "c": 11.098, "beta": 110.06}, "sites": [["Rb", "2e", 0.2345, 0.25, 0.2809], ["Y", "2e", 0.6355, 0.25, 0.1567], ["Ge", "2e", 0.1262, 0.25, 0.5572], ["Se", "2e", 0.1126, 0.25, 0.7738], ["Se", "2e", 0.6062, 0.25, 0.8956], ["Se", "2e", 0.6709, 0.25, 0.4251]], "relaxed_in": "r²SCAN+rVV10", "starting_structure": "a calculated one from the Alexandria database"}, "values": {"mean_charges_e": {"Rb": 0.81, "Y": 1.95, "Ge": 0.57, "Se": -1.11}, "charges_of_unlike_sites_e": {"Se1": -1.07, "Se2": -1.34, "Se3": -0.92}, "mean_basin_volumes_Å3": {"Rb": 28.1, "Y": 15.0, "Ge": 19.5, "Se": 37.8}}, "ground_state": {"method": "r²SCAN+rVV10", "program": "our DFT code", "energy_above_hull_meV_per_atom": 27, "magnetic_order": "none"}, "notes_on_the_results": {"notes": ["The basins leave out 4% of the cell, where the density is under 0.001 electrons per bohr³."]}, "run_times": {"this_property": ["Our DFT code, r²SCAN+rVV10 single point with Bader charges (12 atoms, 120 k-points): 15 s on 16 vCPUs (Intel Xeon)."]}}